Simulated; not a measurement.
{"formula": "NdPdSb", "space_group": "P6_3/mmc", "property": "electric field gradients and quadrupole couplings", "method": {"name": "r²SCAN", "program": "our DFT code", "known_error": "In our tests on 74 crystals, 83 quadrupole couplings of various elements lay typically 10% from the measured ones, and within 25% four times in five, though small ones can be far off."}, "notes": ["The gradients are for atoms at rest. Vzz is the tensor's principal value of largest size. A coupling is the size of eQVzz/h, for the isotope's tabulated quadrupole moment Q (Stone, IAEA, INDC(NDS)-0833, 2021).", "Spin–orbit coupling is left out, which can move the gradients at and beside Sb. In our tests it moved some heavy elements' by next to nothing, and Bi's in Bi₂Se₃ by over half.", "The gradient at Pd is what is left of large parts that cancel. In our repeats of gradients over 0.3 × 10²¹ V/m² that passed our other checks, our DFT code's and VASP's sizes differed by over a quarter at 3 of 36 sites of Pd and 12 of 55 of Pt.", "In our tests on five metals of lanthanides with 4f in the core, each relaxed in both codes, our DFT code's and VASP's gradients at atoms other than the lanthanide and Pt differed by up to a quarter, and small ones and their asymmetries by more.", "Any hyperfine field from the 4f moments of Nd is left out.", "The remaining notes are on the crystal's structure and ground state.", "A real form can lie above another if it is made at high pressure or temperature. DFT can also misrank two forms, as r²SCAN puts rutile above anatase, and hcp Co above bcc.", "Nd is calculated as trivalent, with its 4f electrons held in the core, so their moment and levels are left out. Its PAW file is pslibrary's, regenerated with an added f projector that was set by agreement with VASP.", "The ground state's values with spin–orbit coupling are our DFT code's without it, plus the changes that VASP finds in r²SCAN, since our DFT code can't add it with our PAW files that hold 4f electrons in the core."], "caution": "Some of these results are doubtful; see the notes after them.", "structure": {"cell": {"a": 4.584, "c": 8.05}, "sites": [["Nd", "2a", 0, 0, 0], ["Pd", "2c", "1/3", "2/3", 0.25], ["Sb", "2d", "1/3", "2/3", 0.75]], "relaxed_in": "r²SCAN", "starting_structure": "a calculated one from the Materials Project"}, "values": {"sites": {"Nd": {"Vzz_1e21_V_per_m2": null}, "Pd": {"Vzz_1e21_V_per_m2": 11.3, "asymmetry": 0.0, "isotope": "105Pd", "quadrupole_coupling_size_MHz": 180, "highest_NQR_line_MHz": 53.9}, "Sb": {"Vzz_1e21_V_per_m2": -7.71, "asymmetry": 0.0, "Vzz_axis": "along c", "isotope": "121Sb", "quadrupole_coupling_size_MHz": 101, "highest_NQR_line_MHz": 30.4}}}, "ground_state": {"method": "r²SCAN", "program": "our DFT code", "energy_above_hull_meV_per_atom": 37, "magnetic_order_without_4f_moments": "none"}, "notes_on_the_results": {"notes": ["In 10²¹ V/m², Vzz comes out as −0.87 (asymmetry 0.00) at Nd. That isn't given as a value, since the 4f electrons are frozen as a round shell, which leaves out their own gradient.", "By Löwdin's projections, Sb's p orbital along the axis of Vzz holds 1.37 electrons, and the two across it 1.25 each on average. These counts move charge from anions to cations, so they compare only between sites with like neighbours, and to about 0.03 electron. In our tests an imbalance of under 0.2 electron followed the gradient poorly.", "At Pd, a coarser mesh of k-points may change the gradient by up to a quarter, or by 0.04 × 10²¹ V/m² where it is small.", "The remaining notes are on the crystal's structure and ground state.", "The crystal lies 37 meV per atom above another structure of this formula, one built by analogy with a form of YPdSb, in space group F-43m."]}, "run_times": {"this_property": ["Our DFT code, r²SCAN single point with electric field gradients, 2 runs (6 atoms): 24 s (1,568 k-points) and 41 s (3,240 k-points) on 4 vCPUs (AMD EPYC).", "Our DFT code, r²SCAN single point (6 atoms, 726 k-points): 21 s on 4 vCPUs (AMD EPYC).", "Together these used 5.7 vCPU-minutes."]}}